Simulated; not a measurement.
{"formula": "Y2Co3Ru", "space_group": "P6_3/mmc", "property": "magnetic ground state among collinear orders", "method": {"name": "r²SCAN", "program": "dft", "known_error": "On metals of V to Ni other than oxides and halides in our tests, it told rightly whether a magnet has a net moment or is an antiferromagnet in 82 of 96, made strong magnets' net moments 14% too large on average, and gave moments to 13 of 22 that have no magnetic order. Its competing phases and elements may have used any of our builds. Put on one zero, their energies agreed within 0.13 meV per atom in nine of ten, but about one magnetic run in fifty ended in another state."}, "notes": ["The moments are spins alone, and a site's is that within a sphere whose radius is about 0.4 of its atom's shortest bond.", "r²SCAN puts the magnetic metals Cr, Fe and Co too low in energy beside many of their compounds, so one that has been made can seem unstable, most of all where that element is among its competing phases.", "Plain r²SCAN's moments in the antiferromagnetic metals that we tested were about right where the measured ones are large, but 1 to 2 μB too high where those are about 2 μB or less. Plain r²SCAN also gives moments, small or large, to many metals that have no magnetic order."], "caution": "Some of these results are doubtful; see the notes after them.", "structure": {"cell": {"a": 4.969, "c": 9.021}, "sites": [["Y", "4f", "1/3", "2/3", 0.0696], ["Co", "6h", 0.8315, 0.663, 0.25], ["Ru", "2a", 0, 0, 0]], "relaxed_in": "r²SCAN", "starting_structure": "a calculated one from the Alexandria database"}, "values": {"magnetic_order": "antiferromagnetic", "kind_of_order_is_decided_in_this_method": true, "net_moment_μB_per_formula_unit": 0.0, "site_moments_μB": {"Y": [0.13, -0.13], "Co": [1.68, -1.68]}, "list_of_orders": [{"order": "the ground state's order (spins opposed in none of the Co–Co pairs at 2.51 Å, none at 4.34 Å and all at 4.68 Å)", "energy_meV_per_magnetic_atom": -4.6}, {"order": "parallel spins", "energy_meV_per_magnetic_atom": 0}, {"order": "spins opposed in none of the Co–Co pairs at 2.51 Å, none at 4.34 Å and half at 4.68 Å", "energy_meV_per_magnetic_atom": 7.1}, {"order": "spins opposed in 1/3 of the Co–Co pairs at 2.51 Å, 2/3 at 4.34 Å and 2/3 at 4.68 Å", "energy_meV_per_magnetic_atom": 70}]}, "ground_state": {"method": "r²SCAN", "program": "dft", "energy_above_hull_meV_per_atom": 47}, "notes_on_the_results": {"notes": ["By their coarse meshes of k-points, the list's energies can be several meV off.", "Another structure of this formula, one from Alexandria in space group R-3m, lies 25 meV per atom below the crystal.", "Spins are parallel out to 4.30 Å, and opposed in all of the Co–Co pairs at 4.74 Å and in none at 4.97 Å. The spins form alternating (001) layers, 4.5 Å apart.", "This is the lowest state found from 16 collinear starts. The list's distances and energies, per Co, are from rougher runs with fewer k-points, on the structure relaxed from parallel spins. With the two compared states relaxed and with the full k-points, this state lies 8.0 meV per Co below parallel spins. The list leaves out further states, from +89 up."]}}